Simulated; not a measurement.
{"formula": "NiIr2Zn5", "space_group": "I4/mmm", "property": "orbital make-up of the electronic states", "method": {"name": "r²SCAN, with Löwdin's projections of the states", "program": "our DFT code", "known_error": "In our tests on 61 crystals, our DFT code and VASP agreed within 0.05 eV on a centre and 1 point on a share nine times in ten, but another choice of orbitals often changes a share by 10 to 60% of itself, and typically moves a centre by 0.1 eV, or by 0.3 for an early metal's d and 0.7 for a metal's p."}, "notes": ["Our DFT code projects the states on free atoms' orbitals, made orthogonal by Löwdin's method, and our own script averages over energy, so counts and shares are approximate.", "A shell's centre is the mean energy of the middle 80% of its filled states, over all its element's atoms, and its marks are the means around their 10% and 90% points. Its count includes its share of the bonds, so a formally empty shell has one too.", "In our tests against measurement (in arXiv:1505.05245 and arXiv:2007.11150), r²SCAN put the d states of Zn and Cd 1.6 to 3.2 eV too high.", "Energies are from the Fermi level, and states are counted down to −12 eV, or −17 for Zn 3d. A shell may have gaps between its marks, so its centre is a mean and needn't be a level. Weight in a distant band can pull a mark far out, and the centre too.", "Densities of states are of both spins, and are converged to about 5%, except beside narrow peaks and in dips. Those at the Fermi level are averaged over about 0.1 eV, so beside a steep edge they take in its tail.", "These states are calculated without spin–orbit coupling, which would split Ir 5d."], "caution": "Some of these results are doubtful; see the notes after them.", "structure": {"cell": {"a": 5.862, "c": 6.122}, "sites": [["Ni", "2a", 0, 0, 0], ["Ir", "4c", 0, 0.5, 0], ["Zn", "2b", 0, 0, 0.5], ["Zn", "8f", 0.25, 0.25, 0.25]], "relaxed_in": "r²SCAN", "starting_structure": "a calculated one from the Alexandria database"}, "values": {"filled_shells": {"Ni 3d": {"electrons_per_atom": 9.1, "centre_eV": -1.65, "lower_mark_eV": -3.3, "upper_mark_eV": -1.0}, "Ir 5d": {"electrons_per_atom": 8.6, "centre_eV": -2.89, "lower_mark_eV": -6.0, "upper_mark_eV": -1.1}, "Zn 3d": {"electrons_per_atom": 10.0, "centre_eV": -7.64, "lower_mark_eV": -8.4, "upper_mark_eV": -6.8}}, "states_at_the_fermi_level_per_eV_per_atom": 0.29, "mean_states_per_eV_per_atom_in_ranges_from_the_fermi_level": {"−1.5 to 0 eV": 0.77, "−0.3 to 0 eV": 0.36, "0 to 0.3 eV": 0.24, "0 to 1.5 eV": 0.34}, "shares_at_the_fermi_level_percent": {"Ir 5d": 36, "Ni 3d": 16, "Zn 3d": 3, "the rest": 46}, "states_at_the_fermi_level_per_eV_per_atom_of_its_element": {"Ni 3d": 0.36, "Ir 5d": 0.41, "Zn 3d": 0.012}}, "ground_state": {"method": "r²SCAN", "program": "our DFT code", "energy_above_hull_meV_per_atom": 56, "magnetic_order": "ferromagnetic"}, "notes_on_the_results": {"notes": ["Within 1.5 eV of the Fermi level the density of states, per eV and atom and averaged over about 0.1 eV, is highest (1.78) at −1.30 eV. It stays above half of that from −2.08 to −0.98 eV, which reaches beyond those 1.5 eV. Within 1.5 eV of the Fermi level it is lowest (0.23) at −0.45 eV.", "The rest of the states lies in shells that aren't named, such as most elements' outer s, or in no orbital, as between the atoms. At the Fermi level it is so large that the named shells are a poor description. Most metals' empty p shells aren't projected on, so their neighbours' counts and shares take in part of that weight.", "The remaining notes are on the crystal's structure and ground state.", "DFT often gives a metal weak moments that the real one lacks, so this one's may not be real."]}, "run_times": {"this_property": ["Our DFT code, r²SCAN single point with density of states (8 atoms, 9×9×9 k-mesh, 16×16×16 k-mesh for the density of states, spin-polarised): 36 s on 16 vCPUs (AMD EPYC)."]}}